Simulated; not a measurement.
{"formula": "Mg4Pd15Sn", "space_group": "P4/mmm", "property": "Mössbauer parameters", "of": {"nucleus": "119Sn"}, "method": {"name": "r²SCAN", "program": "dft", "known_error": "In our tests its isomer shifts missed 27 measured ones by 0.12 mm/s on average, and its splittings were typically a quarter off, and too large for tin(II)."}, "notes": ["The parameters are for atoms at rest. Velocities are for the γ ray of 23.87 keV. The splitting has the sign of eQVzz, for the excited level's tabulated quadrupole moment Q of −132 mb (Stone, IAEA, INDC(NDS)-0833, 2021).", "The isomer shift is against CaSnO₃ or SnO₂, from the density at the nucleus by a straight line that is fitted to the measured shifts of 27 sites. How well it ranks similar crystals hasn't been tested.", "Spin–orbit coupling is left out, which can move the gradients at and beside Sn. In our tests it moved some heavy elements' by next to nothing, and Bi's in Bi₂Se₃ by over half."], "values": {"sites": {"Sn": {"isomer_shift_mm_per_s": 1.68, "quadrupole_splitting_mm_per_s": 0.06, "Vzz_1e21_V_per_m2": -0.73, "asymmetry": 0, "Vzz_axis": "along c"}}}, "structure": {"cell": {"a": 3.954, "c": 19.66}, "sites": [["Mg", "2g", 0, 0, 0.2021], ["Mg", "2g", 0, 0, 0.4004], ["Pd", "1c", 0.5, 0.5, 0], ["Pd", "2e", 0, 0.5, 0.5], ["Pd", "2h", 0.5, 0.5, 0.2028], ["Pd", "2h", 0.5, 0.5, 0.4012], ["Pd", "4i", 0, 0.5, 0.1022], ["Pd", "4i", 0, 0.5, 0.3018], ["Sn", "1a", 0, 0, 0]], "relaxed_in": "r²SCAN", "starting_structure": "a calculated one from the Alexandria database"}, "ground_state": {"method": "r²SCAN", "program": "dft", "energy_above_hull_meV_per_atom": 12, "magnetic_order": "none"}, "notes_on_the_results": {"notes": ["At Sn, a coarser mesh of k-points changes the quadrupole splitting by 0.01 mm/s.", "By Löwdin's projections, Sn's valence shell holds 1.43 s and 2.51 p electrons, of which the p orbital along the axis of Vzz holds 0.87 electrons, and the two across it 0.82 each on average. These counts move charge from anions to cations, so they compare only between sites with like neighbours, and to about 0.03 electron. In our tests an imbalance of under 0.2 electron followed the gradient poorly. In a few test crystals an s electron was worth about +3.6 mm/s of shift, and a p electron −0.4."]}, "run_times": {"this_property": ["r²SCAN single point with electric field gradients, 2 runs (20 atoms): 16 s (324 k-points) and 32 s (676 k-points) on 16 vCPUs (Intel Xeon).", "r²SCAN single point (20 atoms, 864 k-points): 64 s on 16 vCPUs (Intel Xeon).", "Together these used 30 vCPU-minutes."]}}